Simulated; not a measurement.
{"material": "amorphous SiO₂/largely crystalline HfO₂ with an oxide layer of 50% La and 50% Sr", "family": "dipole layers between amorphous silica and largely crystalline hafnia", "design": {"dopant": "La", "codopant": "Sr", "share": 50}, "added_cations_1e14_per_cm2": {"La": 3.63, "Sr": 3.63}, "method": "Learned potentials made this structure. NEP89 quenched the two films, and PET-MAD relaxed them, and then, with every mass set to 25 u, melted the middle of the stack at 5000 K, held it at 3200 K for 4.5 ps, cooled it to 1400 K in 9 ps and then to 100 K, and relaxed it. r²SCAN at 500 eV (PAW, Γ point, dipole correction) then relaxed it for up to 12 steps, towards 0.12 eV/Å. Atoms tagged 0 stayed where the potentials put them, and those tagged 2 moved as one body. The undoped stacks' and crystalline oxides' values were calculated beforehand in the DFT code, with the same PAW files. A threshold shift is the vacuum step of a blank, which is the same stack with a layer of HfO₂, less this stack's.", "check_against_measurements": "This method missed its check: for six elements, differences between mean shifts were 0.32 V off, where 0.25 was allowed and predicting no change gives 0.44. That supports a large change's direction, and not its size. The other quantities are unchecked. Measured with Sr alone, in other stacks: the most negative of five caps of unknown dose (Kirsch et al., Applied Physics Letters, 2008), whose shifts were 0.25 to 0.6 V in size (Sivasubramani et al., VLSI Symposium 2007).", "limits": "There is no silicon channel, gate metal or fixed charge, and the layer was put at the interface by hand. The potentials have no explicit long-range electrostatics. PET-MAD's energies favour large dipoles more than r²SCAN's do, so it probably exaggerates differences between layers. The slab's free faces can set its gap. The melt's height is fixed by an assumed volume for each oxide, which the added thickness mostly repeats.", "note": "This is one small glass. Its step scatters from glass to glass by 0.6 to 1.2 V, depending on the layer, so only the mean of many is a prediction. A state's shares are as the DFT code divides it among the atoms, and another division would give other shares.", "zero_of_the_shifts": "The blank only adds HfO₂ to HfO₂, which should shift nothing, yet its vacuum step lies 0.26 ± 0.05 V from that of the stack with no layer, for an unknown cause. So the zero of these shifts is unsure by about that much, and those from the blank were mostly more negative than the measured ones.", "threshold_shift_of_all_cells_V": {"mean": -0.976, "standard_error": 0.083, "cells": 127, "mean_from_the_stack_with_no_layer": -0.716}, "r2SCAN": {"vacuum_step_hafnia_less_silica_eV": -0.324, "slab_gap_eV": 3.219, "highest_filled_state_shares": {"O": 0.95, "Si": 0.0, "Hf": 0.05, "La": 0.0, "Sr": 0.0}, "lowest_empty_state_shares": {"O": 0.12, "Si": 0.01, "Hf": 0.0, "La": 0.85, "Sr": 0.01}, "threshold_shift_V": -0.702, "largest_force_left_eV_per_angstrom": 0.143, "dopants": {"La": {"effective_coordination_number": 5.52, "oxygen_bond_angstrom": 2.428, "share_of_its_oxygens_on_Si": 0.55, "share_of_its_oxygens_on_Hf": 0.45}, "Sr": {"effective_coordination_number": 5.35, "oxygen_bond_angstrom": 2.551, "share_of_its_oxygens_on_Si": 0.37, "share_of_its_oxygens_on_Hf": 0.63}}, "Si_O_Si_bridges": 43, "oxygens_on_one_Si": 10, "O_O_bonds": 0}, "structure_from_the_learned_potentials": {"cell_angstrom": [10.5, 10.5, 29.0], "elements": "O Si O Si O O O O O O Si O Si O O O O Si O Si O O O Si O O Si O O O O Si Si Si O O Si O Si O O O O O O O Si Si Si O Si O Si Si O Si O O O O Si O Si Si O O O O O O Si O O Hf O O O O O O O Hf O O Hf O O Hf Hf Hf Hf O O O O O Hf O O O O O Hf O Hf Hf Hf O Hf O Hf Hf O O O Hf O Hf Hf O O O O Hf O O O O O O Hf O O Hf O O Hf O O Hf Hf O O O O O O O La Sr O Sr O La O Sr O O Sr La O La", "tags": "100011000101101101011011100110011111000111001110001001111000010000000100112112122211122211122211212112212121122112112112212212222112221121122211111111111111111111", "positions_angstrom": [[1.478, 3.914, 9.484], [8.499, 0.38, 6.459], [6.005, 5.307, 8.051], [9.253, 5.872, 6.994], [8.025, 1.724, 11.716], [6.719, 3.492, 10.126], [2.183, 1.842, 8.239], [8.112, 10.235, 7.902], [0.698, 2.908, 6.319], [6.175, 9.012, 9.483], [9.8, 2.844, 7.166], [9.358, 5.895, 10.77], [1.048, 2.354, 9.294], [5.594, 0.103, 7.432], [2.751, 4.179, 11.786], [8.577, 9.889, 13.242], [1.512, 9.627, 7.908], [6.797, 8.364, 10.924], [10.091, 1.973, 8.503], [9.422, 7.228, 9.86], [4.216, 4.195, 9.572], [7.318, 10.379, 5.447], [6.454, 0.988, 9.736], [2.787, 4.596, 10.241], [8.08, 1.696, 14.36], [7.854, 5.862, 6.161], [1.434, 7.113, 6.144], [2.333, 0.272, 12.642], [2.858, 8.607, 9.863], [1.994, 0.681, 5.879], [9.397, 4.352, 7.532], [1.897, 7.57, 10.798], [1.301, 1.481, 12.392], [1.727, 4.295, 13.064], [9.96, 6.934, 13.273], [6.476, 6.867, 11.521], [5.011, 2.874, 6.244], [5.503, 6.865, 5.943], [4.252, 7.87, 5.951], [8.38, 8.326, 10.483], [2.093, 8.0, 12.294], [1.226, 1.67, 10.754], [9.069, 6.907, 8.257], [4.816, 9.271, 5.235], [0.413, 7.842, 10.146], [2.493, 6.177, 10.248], [6.638, 2.068, 10.959], [2.5, 8.381, 8.3], [2.096, 2.129, 6.635], [8.59, 2.023, 6.436], [6.718, 6.154, 13.035], [5.71, 4.23, 5.663], [5.738, 3.947, 8.927], [9.538, 5.657, 12.389], [8.061, 5.137, 12.911], [8.664, 0.979, 13.03], [0.176, 4.496, 12.538], [1.685, 7.072, 7.764], [0.053, 6.23, 6.026], [9.991, 10.393, 6.153], [1.025, 9.971, 6.378], [5.326, 1.815, 11.846], [6.66, 10.376, 8.614], [6.28, 5.552, 6.45], [3.852, 8.416, 7.418], [5.303, 1.534, 5.362], [3.381, 3.003, 6.21], [5.571, 2.79, 7.788], [1.128, 8.597, 5.55], [1.749, 2.659, 13.426], [5.718, 0.02, 5.809], [2.946, 6.941, 5.459], [7.967, 7.674, 19.296], [8.347, 9.284, 18.124], [6.438, 9.149, 21.945], [4.825, 8.736, 16.117], [2.902, 5.469, 17.94], [6.436, 3.902, 21.946], [1.197, 5.252, 20.043], [8.189, 3.576, 23.757], [8.188, 8.827, 23.758], [4.686, 5.016, 22.24], [1.006, 3.432, 16.316], [1.22, 7.774, 20.099], [9.793, 1.308, 19.698], [9.937, 9.15, 21.941], [1.195, 1.134, 23.704], [8.187, 10.265, 22.231], [1.124, 4.274, 18.09], [3.06, 1.214, 19.606], [8.196, 3.939, 18.392], [9.94, 1.176, 21.75], [4.689, 1.134, 23.704], [2.934, 3.903, 21.947], [9.792, 0.275, 17.91], [1.188, 0.473, 20.032], [4.688, 10.264, 22.232], [4.875, 7.681, 19.232], [1.185, 3.574, 23.765], [8.119, 2.515, 20.036], [2.564, 2.942, 18.694], [6.437, 6.426, 21.755], [2.937, 7.68, 23.336], [8.212, 5.272, 20.101], [2.936, 2.427, 23.332], [4.444, 4.019, 18.314], [9.938, 2.43, 23.332], [4.89, 2.426, 19.474], [1.144, 9.331, 17.216], [1.183, 8.827, 23.759], [1.187, 5.014, 22.239], [10.037, 6.796, 19.638], [4.53, 3.46, 16.464], [2.94, 1.18, 21.744], [8.247, 10.434, 20.041], [2.849, 6.785, 19.597], [4.683, 3.574, 23.76], [6.406, 6.401, 19.683], [4.521, 9.269, 17.982], [9.94, 3.899, 21.946], [8.18, 1.137, 23.702], [7.212, 2.242, 17.773], [1.193, 6.386, 23.708], [1.186, 10.266, 22.231], [10.163, 8.244, 18.113], [2.942, 6.43, 21.752], [2.936, 9.154, 21.95], [9.937, 6.426, 21.755], [8.189, 6.386, 23.71], [9.986, 5.545, 18.046], [6.558, 1.268, 19.466], [6.435, 1.176, 21.746], [4.688, 8.824, 23.758], [6.438, 7.678, 23.336], [4.629, 10.433, 20.02], [10.119, 2.918, 18.532], [9.938, 7.682, 23.334], [6.436, 10.147, 18.08], [3.029, 0.238, 17.781], [6.435, 2.429, 23.33], [8.189, 5.016, 22.237], [4.687, 6.383, 23.714], [2.714, 8.178, 17.969], [8.502, 4.118, 16.374], [1.09, 8.04, 15.701], [10.307, 1.122, 12.902], [7.197, 7.27, 14.121], [6.049, 9.349, 12.006], [9.711, 1.996, 16.122], [6.512, 3.589, 15.043], [4.582, 5.293, 20.12], [2.763, 1.96, 15.736], [8.224, 8.767, 16.235], [6.697, 9.319, 14.692], [6.35, 5.014, 18.2], [3.342, 6.645, 15.597], [5.53, 5.322, 13.669], [0.917, 0.227, 15.725], [9.331, 6.507, 15.742], [4.204, 10.432, 11.201], [2.164, 5.198, 14.25], [0.464, 9.026, 13.677]]}, "structure_after_r2SCAN": {"cell_angstrom": [10.5, 10.5, 29.0], "elements": "O Si O Si O O O O O O Si O Si O O O O Si O Si O O O Si O O Si O O O O Si Si Si O O Si O Si O O O O O O O Si Si Si O Si O Si Si O Si O O O O Si O Si Si O O O O O O Si O O Hf O O O O O O O Hf O O Hf O O Hf Hf Hf Hf O O O O O Hf O O O O O Hf O Hf Hf Hf O Hf O Hf Hf O O O Hf O Hf Hf O O O O Hf O O O O O O Hf O O Hf O O Hf O O Hf Hf O O O O O O O La Sr O Sr O La O Sr O O Sr La O La", "tags": "100011000101101101011011100110011111000111001110001001111000010000000100112112122211122211122211212112212121122112112112212212222112221121122211111111111111111111", "positions_angstrom": [[1.495, 3.865, 9.546], [8.499, 0.38, 6.459], [6.005, 5.307, 8.051], [9.253, 5.872, 6.994], [8.22, 1.689, 11.459], [6.769, 3.486, 10.078], [2.183, 1.842, 8.239], [8.112, 10.235, 7.902], [0.698, 2.908, 6.319], [6.206, 8.991, 9.431], [9.8, 2.844, 7.166], [9.354, 5.64, 10.532], [1.04, 2.324, 9.286], [5.594, 0.103, 7.432], [2.666, 4.433, 11.828], [8.724, 9.661, 12.641], [1.512, 9.627, 7.908], [6.804, 8.224, 10.824], [10.091, 1.973, 8.503], [9.459, 7.095, 9.849], [4.237, 4.1, 9.63], [7.318, 10.379, 5.447], [6.392, 0.987, 9.72], [2.808, 4.592, 10.239], [8.033, 1.215, 14.065], [7.854, 5.862, 6.161], [1.434, 7.113, 6.144], [2.422, 0.132, 12.476], [2.831, 8.618, 9.866], [1.994, 0.681, 5.879], [9.397, 4.352, 7.532], [1.99, 7.45, 10.763], [1.355, 1.317, 12.269], [1.545, 4.148, 12.992], [9.955, 6.639, 12.939], [6.369, 6.709, 11.266], [5.011, 2.874, 6.244], [5.503, 6.865, 5.943], [4.252, 7.87, 5.951], [8.381, 8.149, 10.437], [2.28, 7.702, 12.283], [1.186, 1.518, 10.665], [9.069, 6.907, 8.257], [4.816, 9.271, 5.235], [0.445, 7.69, 10.231], [2.638, 6.173, 10.009], [6.743, 2.071, 10.912], [2.5, 8.381, 8.3], [2.096, 2.129, 6.635], [8.59, 2.023, 6.436], [6.634, 5.993, 12.78], [5.71, 4.23, 5.663], [5.738, 3.947, 8.927], [9.446, 5.357, 12.141], [7.93, 4.901, 12.613], [8.75, 0.748, 12.695], [0.008, 4.123, 12.372], [1.685, 7.072, 7.764], [0.053, 6.23, 6.026], [9.991, 10.393, 6.153], [1.025, 9.971, 6.378], [5.537, 1.79, 11.932], [6.66, 10.376, 8.614], [6.28, 5.552, 6.45], [3.852, 8.416, 7.418], [5.303, 1.534, 5.362], [3.381, 3.003, 6.21], [5.571, 2.79, 7.788], [1.128, 8.597, 5.55], [1.896, 2.533, 13.173], [5.718, 0.02, 5.809], [2.946, 6.941, 5.459], [8.284, 7.16, 18.586], [8.759, 8.828, 17.551], [6.814, 8.672, 21.36], [4.974, 8.591, 15.51], [3.279, 5.006, 17.334], [6.811, 3.425, 21.361], [1.582, 4.789, 19.468], [8.564, 3.099, 23.172], [8.564, 8.35, 23.173], [5.062, 4.539, 21.655], [1.445, 2.753, 15.863], [1.609, 7.29, 19.551], [10.175, 0.858, 19.142], [10.312, 8.673, 21.356], [1.57, 0.657, 23.12], [8.562, 9.788, 21.646], [1.54, 3.794, 17.501], [3.434, 0.781, 19.062], [8.599, 3.474, 17.858], [10.316, 0.698, 21.165], [5.064, 0.657, 23.119], [3.31, 3.426, 21.362], [10.24, -0.196, 17.404], [1.564, -0.008, 19.465], [5.064, 9.787, 21.647], [5.266, 7.191, 18.612], [1.561, 3.097, 23.18], [8.462, 2.046, 19.487], [2.945, 2.544, 18.288], [6.813, 5.949, 21.17], [3.312, 7.203, 22.751], [8.587, 4.804, 19.527], [3.312, 1.95, 22.747], [4.794, 3.548, 17.747], [10.313, 1.952, 22.748], [5.301, 1.938, 18.856], [1.5, 8.956, 16.788], [1.558, 8.35, 23.174], [1.563, 4.537, 21.654], [10.436, 6.305, 19.088], [4.867, 2.857, 15.948], [3.315, 0.703, 21.159], [8.617, 9.95, 19.438], [3.228, 6.299, 19.018], [5.058, 3.097, 23.175], [6.768, 5.908, 19.086], [4.838, 8.838, 17.464], [10.316, 3.422, 21.36], [8.556, 0.66, 23.117], [7.719, 1.699, 17.187], [1.569, 5.909, 23.123], [1.562, 9.789, 21.646], [10.532, 7.773, 17.626], [3.317, 5.953, 21.167], [3.311, 8.677, 21.365], [10.312, 5.949, 21.17], [8.565, 5.909, 23.125], [10.394, 5.046, 17.513], [6.95, 0.78, 18.856], [6.811, 0.699, 21.161], [5.064, 8.346, 23.173], [6.814, 7.201, 22.752], [5.017, 9.961, 19.41], [10.504, 2.479, 18.031], [10.313, 7.205, 22.749], [6.821, 9.632, 17.401], [3.33, -0.194, 17.264], [6.811, 1.952, 22.745], [8.565, 4.539, 21.652], [5.063, 5.906, 23.129], [3.078, 7.74, 17.458], [8.904, 3.675, 15.838], [1.396, 7.687, 15.284], [10.386, 1.016, 12.889], [7.184, 7.103, 13.788], [6.085, 9.194, 11.938], [10.009, 1.53, 15.632], [6.781, 3.342, 14.61], [4.951, 4.813, 19.538], [3.174, 1.329, 15.166], [8.896, 8.587, 15.581], [6.993, 9.203, 14.461], [6.72, 4.493, 17.611], [3.573, 6.429, 14.823], [5.428, 5.184, 13.421], [1.243, -0.211, 15.238], [9.925, 6.026, 15.346], [4.351, 10.393, 11.163], [1.67, 5.035, 14.276], [0.469, 8.771, 13.475]]}, "run_times": ["melt and quench of 2 cells with the learned potential PET-MAD, 64 runs (162 atoms): 2,197 to 5,242 s each on 4 vCPUs (AMD EPYC, Intel Xeon).", "r²SCAN relaxation, 128 runs (162 atoms): 117 to 1,333 s each on 16 vCPUs (AMD EPYC, Intel Xeon).", "HSE06 single point, 4 runs (162 atoms): 443 to 691 s each on 16 vCPUs (AMD EPYC)."]}